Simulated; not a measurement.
{"material": "amorphous SiO₂/largely crystalline HfO₂ with an oxide layer of 50% Mg and 50% Ti", "family": "dipole layers between amorphous silica and largely crystalline hafnia", "design": {"dopant": "Mg", "codopant": "Ti", "share": 50}, "added_cations_1e14_per_cm2": {"Mg": 3.63, "Ti": 3.63}, "method": "Learned potentials made this structure. NEP89 quenched the two films, and PET-MAD relaxed them, and then, with every mass set to 25 u, melted the middle of the stack at 5000 K, held it at 3200 K for 4.5 ps, cooled it to 1400 K in 9 ps and then to 100 K, and relaxed it. r²SCAN at 500 eV (PAW, Γ point, dipole correction) then relaxed it for up to 12 steps, towards 0.12 eV/Å. Atoms tagged 0 stayed where the potentials put them, and those tagged 2 moved as one body. The undoped stacks' and crystalline oxides' values were calculated beforehand in the DFT code, with the same PAW files. A threshold shift is the vacuum step of a blank, which is the same stack with a layer of HfO₂, less this stack's.", "check_against_measurements": "This method missed its check: for six elements, differences between mean shifts were 0.32 V off, where 0.25 was allowed and predicting no change gives 0.44. That supports a large change's direction, and not its size. The other quantities are unchecked. Measured with Ti alone, in other stacks: about +0.25 V for 1 nm of its oxide (Maeng et al., Applied Physics Letters 96, 082905, 2010).", "limits": "There is no silicon channel, gate metal or fixed charge, and the layer was put at the interface by hand. The potentials have no explicit long-range electrostatics. PET-MAD's energies favour large dipoles more than r²SCAN's do, so it probably exaggerates differences between layers. The slab's free faces can set its gap. The melt's height is fixed by an assumed volume for each oxide, which the added thickness mostly repeats.", "note": "This is one small glass. Its step scatters from glass to glass by 0.6 to 1.2 V, depending on the layer, so only the mean of many is a prediction. A state's shares are as the DFT code divides it among the atoms, and another division would give other shares.", "zero_of_the_shifts": "The blank only adds HfO₂ to HfO₂, which should shift nothing, yet its vacuum step lies 0.26 ± 0.05 V from that of the stack with no layer, for an unknown cause. So the zero of these shifts is unsure by about that much, and those from the blank were mostly more negative than the measured ones. This layer's mean shift is negative from the blank and positive from the stack with no layer, so the calculation doesn't show which way it moves a threshold.", "threshold_shift_of_all_cells_V": {"mean": -0.203, "standard_error": 0.084, "cells": 128, "mean_from_the_stack_with_no_layer": 0.062}, "r2SCAN": {"vacuum_step_hafnia_less_silica_eV": -1.694, "slab_gap_eV": 3.11, "highest_filled_state_shares": {"Si": 0.0, "O": 0.91, "Hf": 0.06, "Ti": 0.02, "Mg": 0.01}, "lowest_empty_state_shares": {"Si": 0.0, "O": 0.21, "Hf": 0.04, "Ti": 0.74, "Mg": 0.0}, "threshold_shift_V": -0.328, "largest_force_left_eV_per_angstrom": 0.256, "dopants": {"Mg": {"effective_coordination_number": 4.69, "oxygen_bond_angstrom": 2.077, "share_of_its_oxygens_on_Si": 0.19, "share_of_its_oxygens_on_Hf": 0.81}, "Ti": {"effective_coordination_number": 3.87, "oxygen_bond_angstrom": 1.834, "share_of_its_oxygens_on_Si": 0.27, "share_of_its_oxygens_on_Hf": 0.53}}, "Si_O_Si_bridges": 42, "oxygens_on_one_Si": 12, "O_O_bonds": 0}, "structure_from_the_learned_potentials": {"cell_angstrom": [10.5, 10.5, 28.0], "elements": "Si O O Si O O Si O O O O O O O O O O O Si Si O Si O O O O Si Si O O Si O O Si Si O Si O Si Si O O O O Si Si O O O O O O O Si Si O O O Si Si Si O O Si O O O Si O O O Si O Hf Hf O Hf O O O Hf O O Hf O O O O O O Hf Hf Hf O O O O Hf O Hf Hf O O Hf Hf O O Hf O Hf Hf O Hf O Hf O Hf O O O O O Hf O O Hf O O O Hf O O O O O O O O O O O Hf O Hf O O O O Ti Mg O O Mg O Mg Ti O Ti O O Mg O Ti O", "tags": "11011001011100100110111101100100010001010000011110010010001101101000101011122212211221222112121122221112122112222112111122112212112121122122111211111111111111111111", "positions_angstrom": [[3.86, 9.579, 11.358], [3.362, 6.614, 9.701], [6.627, 9.704, 5.274], [9.145, 3.402, 18.131], [8.02, 6.484, 11.715], [6.718, 4.893, 7.468], [4.509, 2.993, 8.181], [5.9, 2.912, 9.014], [7.6, 8.615, 7.565], [9.141, 3.756, 16.554], [5.424, 6.058, 11.234], [6.707, 10.442, 9.825], [5.556, 5.339, 5.13], [1.045, 4.351, 5.791], [3.994, 9.753, 9.739], [8.348, 3.036, 8.131], [1.243, 9.675, 5.404], [7.392, 4.947, 9.894], [0.1, 3.788, 11.707], [0.204, 8.68, 6.181], [3.663, 8.037, 11.813], [9.875, 7.513, 14.221], [10.425, 0.268, 12.095], [10.026, 7.09, 9.953], [4.457, 6.346, 7.25], [7.51, 1.246, 13.029], [3.86, 6.528, 11.249], [7.862, 9.688, 6.35], [9.864, 2.401, 6.094], [1.104, 1.115, 9.857], [4.021, 10.445, 8.29], [7.293, 3.114, 5.682], [2.915, 6.08, 5.157], [0.776, 2.674, 9.685], [3.371, 5.82, 8.313], [4.822, 3.277, 6.601], [7.117, 3.914, 8.711], [9.863, 7.858, 12.625], [1.555, 5.878, 6.047], [6.876, 6.325, 10.598], [3.652, 4.265, 8.73], [3.831, 10.454, 5.17], [1.917, 5.953, 7.628], [3.85, 1.557, 8.38], [6.113, 4.17, 6.129], [1.132, 0.008, 11.061], [6.805, 7.714, 9.775], [10.434, 5.368, 11.872], [0.74, 2.023, 17.109], [1.891, 1.73, 6.023], [5.171, 9.845, 7.308], [9.85, 3.134, 10.382], [8.015, 0.734, 6.839], [0.844, 2.901, 6.527], [9.603, 6.713, 11.492], [9.223, 9.119, 5.672], [2.683, 10.059, 7.455], [0.941, 3.118, 8.141], [10.337, 8.587, 9.322], [7.421, 9.112, 9.184], [2.395, 0.167, 5.968], [3.097, 5.528, 12.236], [8.936, 8.343, 15.286], [8.362, 2.306, 6.66], [1.014, 9.104, 10.286], [4.749, 7.971, 5.251], [0.517, 7.113, 5.789], [4.431, 6.442, 5.636], [8.97, 9.383, 9.627], [0.293, 8.938, 7.788], [1.599, 3.446, 10.96], [5.069, 9.499, 5.709], [3.45, 7.731, 15.293], [6.568, 2.209, 18.784], [9.551, 1.181, 13.563], [3.934, 9.144, 21.05], [5.051, 7.396, 21.339], [6.416, 0.393, 22.812], [3.866, 4.824, 14.671], [3.932, 5.65, 21.051], [5.049, 0.395, 21.336], [0.038, 7.61, 19.196], [5.145, 2.258, 11.563], [7.715, 9.138, 22.44], [3.934, 2.147, 21.049], [0.078, 6.06, 17.107], [9.184, 5.642, 21.051], [6.46, 2.139, 20.853], [8.859, 0.389, 22.862], [0.449, 0.579, 14.983], [9.44, 7.784, 17.555], [2.466, 9.143, 22.444], [1.583, 5.689, 18.642], [3.61, 3.897, 22.863], [8.631, 1.835, 18.209], [1.216, 4.152, 15.169], [8.859, 3.887, 22.861], [5.048, 3.898, 21.337], [8.864, 7.391, 22.868], [7.711, 2.138, 22.438], [4.568, 0.262, 17.024], [5.27, 7.272, 19.159], [2.606, 7.414, 18.967], [2.463, 2.145, 22.439], [2.085, 9.153, 15.518], [1.167, 3.896, 22.813], [9.185, 9.138, 21.05], [1.712, 9.326, 18.851], [2.492, 3.976, 19.074], [10.303, 7.39, 21.342], [10.299, 3.89, 21.338], [1.214, 9.134, 20.86], [7.714, 5.64, 22.44], [0.243, 0.349, 19.132], [9.84, 0.534, 17.015], [3.615, 7.398, 22.87], [1.754, 2.214, 18.823], [2.854, 5.722, 17.115], [3.108, 0.356, 15.501], [3.515, 2.705, 16.571], [6.462, 9.137, 20.856], [6.422, 7.391, 22.813], [2.059, 2.184, 15.226], [2.615, 2.422, 13.472], [6.417, 3.894, 22.811], [2.463, 5.646, 22.443], [9.45, 5.955, 14.441], [1.21, 2.139, 20.855], [5.37, 3.8, 19.188], [6.433, 5.61, 18.732], [6.461, 5.641, 20.855], [2.903, 0.586, 18.667], [1.212, 5.639, 20.857], [10.416, 3.804, 19.068], [5.77, 0.111, 15.112], [3.609, 0.397, 22.862], [9.183, 2.138, 21.047], [5.562, 0.428, 19.1], [1.172, 7.39, 22.818], [1.168, 0.395, 22.812], [8.397, 9.582, 17.623], [4.059, 7.27, 17.333], [0.574, 9.251, 17.042], [10.299, 0.39, 21.338], [2.554, 10.429, 11.833], [8.446, 0.946, 15.455], [7.806, 7.03, 18.288], [0.97, 7.666, 14.564], [6.68, 1.611, 14.943], [3.523, 3.474, 12.197], [5.188, 10.096, 12.105], [6.076, 1.745, 16.934], [6.617, 8.952, 18.826], [3.099, 9.118, 17.303], [2.678, 6.25, 14.152], [4.641, 4.115, 15.969], [5.946, 3.237, 14.904], [6.239, 0.94, 11.498], [5.483, 5.629, 16.962], [5.642, 8.998, 17.081], [7.236, 9.394, 15.887], [7.819, 4.068, 18.773], [10.25, 4.904, 15.681], [10.127, 3.0, 13.046]]}, "structure_after_r2SCAN": {"cell_angstrom": [10.5, 10.5, 28.0], "elements": "Si O O Si O O Si O O O O O O O O O O O Si Si O Si O O O O Si Si O O Si O O Si Si O Si O Si Si O O O O Si Si O O O O O O O Si Si O O O Si Si Si O O Si O O O Si O O O Si O Hf Hf O Hf O O O Hf O O Hf O O O O O O Hf Hf Hf O O O O Hf O Hf Hf O O Hf Hf O O Hf O Hf Hf O Hf O Hf O Hf O O O O O Hf O O Hf O O O Hf O O O O O O O O O O O Hf O Hf O O O O Ti Mg O O Mg O Mg Ti O Ti O O Mg O Ti O", "tags": "11011001011100100110111101100100010001010000011110010010001101101000101011122212211221222112121122221112122112222112111122112212112121122122111211111111111111111111", "positions_angstrom": [[4.101, 9.557, 11.335], [3.424, 6.609, 9.711], [6.627, 9.704, 5.274], [10.034, 3.149, 17.785], [8.138, 6.579, 11.666], [6.718, 4.893, 7.468], [4.509, 2.993, 8.181], [5.888, 2.939, 9.026], [7.6, 8.615, 7.565], [10.01, 3.392, 16.181], [5.535, 5.903, 11.178], [6.852, 10.439, 9.767], [5.556, 5.339, 5.13], [1.045, 4.351, 5.791], [4.114, 9.745, 9.721], [8.348, 3.036, 8.131], [1.243, 9.675, 5.404], [7.532, 4.948, 9.861], [0.279, 3.665, 11.612], [0.204, 8.68, 6.181], [4.013, 8.012, 11.794], [10.525, 7.339, 13.978], [10.64, 0.134, 11.924], [10.113, 6.975, 9.8], [4.457, 6.346, 7.25], [8.007, 1.122, 12.905], [3.993, 6.486, 11.235], [7.862, 9.688, 6.35], [9.864, 2.401, 6.094], [1.382, 0.999, 9.757], [4.021, 10.445, 8.29], [7.293, 3.114, 5.682], [2.915, 6.08, 5.157], [0.899, 2.534, 9.647], [3.371, 5.82, 8.313], [4.822, 3.277, 6.601], [7.117, 3.914, 8.711], [10.272, 7.707, 12.424], [1.555, 5.878, 6.047], [6.976, 6.304, 10.578], [3.652, 4.265, 8.73], [3.831, 10.454, 5.17], [1.917, 5.953, 7.628], [3.85, 1.557, 8.38], [6.113, 4.17, 6.129], [1.368, -0.136, 10.93], [6.81, 7.696, 9.768], [10.406, 5.199, 11.651], [1.539, 1.825, 16.833], [1.891, 1.73, 6.023], [5.171, 9.845, 7.308], [9.962, 2.776, 10.464], [8.015, 0.734, 6.839], [0.844, 2.901, 6.527], [9.726, 6.612, 11.342], [9.223, 9.119, 5.672], [2.683, 10.059, 7.455], [0.941, 3.118, 8.141], [10.412, 8.5, 9.293], [7.499, 9.063, 9.181], [2.395, 0.167, 5.968], [3.264, 5.48, 12.23], [9.666, 8.174, 15.09], [8.362, 2.306, 6.66], [1.172, 8.964, 10.178], [4.749, 7.971, 5.251], [0.517, 7.113, 5.789], [4.431, 6.442, 5.636], [9.045, 9.262, 9.679], [0.293, 8.938, 7.788], [1.702, 3.43, 10.79], [5.069, 9.499, 5.709], [4.224, 7.424, 14.982], [7.453, 1.974, 18.458], [10.035, 1.112, 13.436], [4.871, 8.908, 20.697], [5.988, 7.16, 20.986], [7.353, 0.157, 22.459], [4.772, 4.551, 14.187], [4.87, 5.414, 20.698], [5.986, 0.159, 20.984], [0.951, 7.401, 18.817], [5.814, 2.374, 11.603], [8.652, 8.903, 22.087], [4.871, 1.911, 20.696], [0.876, 5.773, 16.752], [10.121, 5.406, 20.698], [7.398, 1.903, 20.5], [9.796, 0.153, 22.509], [1.044, 0.558, 14.715], [10.276, 7.547, 17.2], [3.403, 8.907, 22.091], [2.438, 5.408, 18.239], [4.547, 3.661, 22.51], [9.491, 1.595, 17.927], [2.059, 4.097, 14.813], [9.796, 3.652, 22.508], [5.986, 3.662, 20.984], [9.801, 7.155, 22.515], [8.648, 1.902, 22.085], [5.316, 0.006, 16.751], [6.158, 7.047, 18.826], [3.491, 7.11, 18.562], [3.4, 1.909, 22.086], [2.915, 8.858, 15.129], [2.104, 3.66, 22.46], [10.123, 8.903, 20.697], [2.533, 9.044, 18.479], [3.386, 3.756, 18.708], [11.24, 7.155, 20.989], [11.236, 3.654, 20.985], [2.152, 8.898, 20.507], [8.651, 5.404, 22.087], [1.128, 0.099, 18.787], [10.653, 0.296, 16.719], [4.552, 7.162, 22.517], [2.65, 1.985, 18.464], [3.723, 5.422, 16.653], [3.76, 0.145, 15.217], [4.234, 2.523, 16.231], [7.399, 8.901, 20.503], [7.359, 7.155, 22.46], [2.762, 1.959, 14.886], [3.266, 2.248, 13.14], [7.354, 3.658, 22.458], [3.4, 5.41, 22.09], [10.073, 5.802, 14.246], [2.148, 1.903, 20.502], [6.267, 3.569, 18.846], [7.305, 5.378, 18.384], [7.399, 5.405, 20.502], [3.765, 0.334, 18.315], [2.149, 5.403, 20.504], [11.299, 3.587, 18.717], [6.372, -0.086, 14.859], [4.547, 0.161, 22.509], [10.12, 1.902, 20.694], [6.436, 0.178, 18.808], [2.109, 7.154, 22.465], [2.105, 0.159, 22.46], [9.238, 9.353, 17.392], [4.93, 7.041, 17.005], [1.404, 9.036, 16.67], [11.237, 0.154, 20.985], [2.71, 10.249, 11.827], [9.035, 0.627, 15.256], [8.687, 6.771, 17.956], [1.62, 7.481, 14.278], [7.3, 1.419, 14.747], [4.367, 3.627, 12.408], [5.377, 10.207, 12.06], [6.795, 1.472, 16.695], [7.496, 8.745, 18.495], [3.915, 8.859, 16.944], [3.233, 5.795, 14.238], [5.318, 3.976, 15.714], [6.736, 3.114, 14.836], [6.633, 0.891, 11.465], [6.314, 5.438, 16.641], [6.453, 8.751, 16.776], [8.022, 9.257, 15.613], [8.704, 3.854, 18.366], [10.983, 4.647, 15.299], [10.578, 2.993, 13.093]]}, "run_times": ["melt and quench of 2 cells with the learned potential PET-MAD, 64 runs (164 atoms): 3,174 to 5,339 s each on 4 vCPUs (AMD EPYC, Intel Xeon).", "r²SCAN relaxation, 128 runs (164 atoms): 105 to 850 s each on 16 vCPUs (AMD EPYC, Intel Xeon).", "HSE06 single point, 4 runs (164 atoms): 424 to 1,184 s each on 16 vCPUs (AMD EPYC, Intel Xeon)."]}